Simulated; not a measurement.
{"formula": "LaSCl", "space_group": "P2_1/c", "property": "refractive index and optical absorption", "method": {"name": "r²SCAN+rVV10 by independent particles, moved to HSE06's gap, without excitons, local fields, phonons or spin–orbit coupling", "program": "dft", "known_error": "In our tests on 54 crystals with direct gaps over 1.2 eV, it missed the refractive index measured below the gap by 3% on average, while Abbe numbers were about a quarter too high, and absorption near the edge was often only half the measured."}, "notes": ["r²SCAN+rVV10 misplaces the f levels of La, so the transitions from or to them are unreliable.", "The onsets share the error of HSE06's gap. In our tests on 150 semiconductors to which it gave 1 to 4 eV, HSE06 missed the measured gap by 0.3 eV on average, and was up to about 1 eV too narrow in ionic ones.", "Coordinates of k are in the reciprocal axes of the conventional cell.", "The remaining notes are on the crystal's structure and ground state.", "The gap in r²SCAN+rVV10 is typically 20 to 30% too narrow, by our tests."], "values": {"refractive_index_at_long_wavelengths": 2.12, "electronic_permittivity": 4.5, "refractive_index_at_589_nm": 2.2, "refractive_index_at_589_nm_by_polarisation": {"perpendicular to the bc plane": 2.11, "along c": 2.25, "along b": 2.25}, "birefringence_at_long_wavelengths": 0.108, "birefringence_at_589_nm": 0.134, "abbe_number": 18, "onset_of_direct_absorption_at_1_per_μm_eV": 4.02, "onset_above_band_gap_eV": 0.09, "onset_of_direct_absorption_at_10_per_μm_eV": 4.06, "direct_absorption_at_589_nm_per_μm": 0, "efficiency_of_an_ideal_solar_cell_0.5_μm_thick_by_direct_absorption_percent": 0.0}, "structure": {"cell": {"a": 7.045, "b": 6.966, "c": 7.129, "beta": 101.69}, "sites": [["La", "4e", 0.1923, 0.0402, 0.2919], ["S", "4e", 0.0546, 0.7471, 0.5122], ["Cl", "4e", 0.4493, 0.191, 0.6438]], "relaxed_in": "r²SCAN+rVV10", "starting_structure": "a guess, made by putting other elements into another crystal's structure, and relaxing or resizing it with learned potentials"}, "ground_state": {"method": "r²SCAN+rVV10", "program": "dft", "energy_above_hull_meV_per_atom": 11, "magnetic_order": "none"}, "notes_on_the_results": {"notes": ["Every transition is moved up by 0.68 eV, which makes the least direct gap 4.02 eV, as in HSE06. The band gap in HSE06 is 3.93 eV, and without phonons nothing is absorbed between the two.", "The transition across r²SCAN+rVV10's least direct gap, at a point near k = (0.48, 0.31, 0), is weak: its Kane energy 2|p|²/m is 0.75 eV, as a mean over polarisations. The first transition at that point whose mean Kane energy is 1 eV or more lies 0.48 eV higher. But absorption is strong just above that gap, so the transition across the least direct gap doesn't describe the edge.", "Some polarisation reaches 1 per μm at 4.02 eV, and at 4.31 eV all of them do, a spread of 0.29 eV. The first polarisation lies along c and the last nearly perpendicular to the bc plane, 87° apart.", "Up to 11 eV, the mean ε₂, smoothed by 0.1 eV, has peaks of 4.4 at 4.8 eV and 7.8 at 7.8 eV."]}, "run_times": {"this_property": ["HSE06 single point with band energies (12 atoms, 3×3×3 k-mesh, bands at 12 k-points): 14 s on 16 vCPUs (AMD EPYC).", "r²SCAN+rVV10 single point with independent-particle optics (12 atoms, 48 k-points, 12-point k-mesh for the optics, 157 bands, k·p interpolation between the k-points): 2.5 min on 4 vCPUs (Intel Xeon).", "r²SCAN+rVV10 single point with independent-particle optics (12 atoms, 48 k-points, 1 k-point for the optics, 75 empty bands): 61 s on 4 vCPUs (Intel Xeon).", "Together these used 18 vCPU-minutes."]}}